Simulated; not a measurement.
{"formula": "Zn4Al3", "space_group": "P-1", "property": "relaxed structure and formation energy", "method": {"name": "r²SCAN", "program": "dft", "known_error": "On alloys and other crystals with few anions or none in our tests, it missed measured formation enthalpies by 0.05 eV per atom and volumes by 1.5% on average. Its competing phases and elements may have used any of our builds. Put on one zero, their energies agreed within 0.13 meV per atom in nine of ten, but about one magnetic run in fifty ended in another state."}, "notes": ["The hull is built from a list of measured and predicted phases of these elements, in the same method. Most of those were relaxed by a learned potential and then loosely by DFT, which in a few left the potential's cell as it was.", "The states at the Fermi level are averaged over about 0.1 eV.", "A label such as Zn1 counts that element's sites, in the structure's order.", "The crystal's structure is within 0.1 Å of space group C2/m.", "The formation energy is relative to hcp Zn and fcc Al."], "values": {"formation_energy_eV_per_atom": 0.042, "energy_above_hull_meV_per_atom": 42, "cohesive_energy_eV_per_atom": 2.34, "band_gap_eV": 0.0, "states_at_fermi_level_per_eV_per_atom": 0.28, "unenhanced_sommerfeld_coefficient_mJ_per_K2_per_mol_of_atoms": 0.66, "density_g_per_cm3": 5.34, "volume_Å3_per_atom": 15.21, "magnetic_order": "none", "dimensions_of_bonding": 3, "is_polar": false, "nearest_neighbours_Å": {"Zn–Al": 2.74, "Zn–Zn": 2.74}, "neighbours": {"Zn1": "6 Zn at 2.74 to 2.80 Å and 6 Al at 2.74 to 2.81 Å [cuboctahedron]", "Zn2": "7 Al at 2.75 to 2.82 Å and 5 Zn at 2.75 to 2.83 Å [cuboctahedron]", "Al1": "8 Zn at 2.76 to 2.81 Å and 4 Al (2 at 2.78 and 2 at 2.81 Å) [cuboctahedron]", "Al2": "9 Zn at 2.74 to 2.82 Å and 3 Al (1 at 2.78, 1 at 2.81 and 1 at 2.82 Å) [cuboctahedron]"}, "lowest_mixture_of_other_formulas": [{"formula": "Zn", "share_of_atoms": 0.571}, {"formula": "Al", "share_of_atoms": 0.429}], "energy_above_that_mixture_meV_per_atom": 42}, "structure": {"cell": {"a": 3.932, "b": 4.758, "c": 6.269, "alpha": 96.76, "beta": 90.57, "gamma": 113.64}, "sites": [["Zn", "2i", 0.1413, 0.2839, 0.429], ["Zn", "2i", 0.2869, 0.5739, 0.8543], ["Al", "1a", 0, 0, 0], ["Al", "2i", 0.4263, 0.8513, 0.2863]], "relaxed_in": "r²SCAN", "before_relaxation": {"source": "a calculated one from the Alexandria database", "space_group": "P-1", "cell": {"a": 3.995, "b": 4.76, "c": 6.455, "alpha": 97.81, "beta": 93.99, "gamma": 112.48}, "sites": [["Zn", "2i", 0.1426, 0.2859, 0.43], ["Zn", "2i", 0.2854, 0.5725, 0.8543], ["Al", "1a", 0, 0, 0], ["Al", "2i", 0.4308, 0.8546, 0.2856]]}}, "notes_on_the_results": {"notes": ["DFT reaches this structure both by itself and after a learned potential has taken the relaxation's first steps. No distortion of lower symmetry was looked for, except any that an order of spins or orbitals brings, so the crystal may be unstable against one.", "Another structure of this formula, one from Alexandria in space group P-1, lies 4 meV per atom above the crystal, which counts as a tie, and has nearly the same volume.", "No lower state came from starting with parallel spins."]}, "run_times": {"relaxation_and_ground_state": ["The learned potential PET-MAD, first guess at the structure, which DFT may not use (7 atoms): 13 s on 4 vCPUs (AMD EPYC).", "r²SCAN single point, 3 runs (7 atoms): from 7 s (336 k-points, light settings) to 13 s (90 k-points, spin-polarised) on 4 vCPUs (AMD EPYC), summing to 33 s.", "r²SCAN single point, 2 runs (7 atoms, 336 k-points, spin-polarised, light settings): 4 to 9 s each on 16 vCPUs (AMD EPYC).", "r²SCAN relaxation, 6 runs (7 atoms): from 7 s (160 k-points, 5 steps) to 24 s (384 k-points, 12 steps) on 16 vCPUs (AMD EPYC), summing to 97 s.", "r²SCAN single point with band energies (7 atoms, 420 k-points, bands at 1,120 k-points): 13 s on 16 vCPUs (AMD EPYC).", "Together these used 36 vCPU-minutes."]}}